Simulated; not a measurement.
{"formula": "BaY4Si5O17", "space_group": "P2_1/m", "property": "point defect", "of": {"defect": "Ba on Y's site", "site": ["Y", "4f", 0.3523, 0.6584, 0.0185]}, "method": {"name": "HSE06 supercell at one k-point, with the atoms held where r²SCAN left them after a search in PBEsol, and corrected for its size", "program": "VASP 6.6.1, with our DFT code for the band gap and the permittivities, and pydefect 0.10.1 for the correction", "known_error": "This sort of defect wasn't checked systematically, but donors' levels deeper than 0.1 eV were 0.3 eV from measured ones on average, and anion vacancies' 0.5 eV; it binds localised holes less deeply than our study in r²SCAN, by up to 2 eV in the widest gaps."}, "notes": ["Only the nearest neighbours are listed, so longer bonds may be left out.", "The remaining notes are on the crystal's structure and ground state.", "The gap in r²SCAN is typically 20 to 30% too narrow, by our tests."], "caution": "Some of these results are doubtful; see the notes after them.", "values": {"host_band_gap_eV": 6.64, "stable_charges": [0, -1], "further_charges_may_be_stable": true, "transition_levels": [{"charges": "0/-1", "above_valence_band_eV": 0.98, "below_conduction_band_eV": 5.67}]}, "structure": {"cell": {"a": 5.542, "b": 19.794, "c": 6.881, "beta": 106.65}, "sites": [["Ba", "2e", 0.2433, 0.25, 0.3107], ["Y", "4f", 0.3011, 0.0389, 0.6182], ["Y", "4f", 0.3523, 0.6584, 0.0185], ["Si", "2e", 0.0644, 0.25, 0.7807], ["Si", "4f", 0.1968, 0.0608, 0.0956], ["Si", "4f", 0.2284, 0.6358, 0.4927], ["O", "2a", 0, 0, 0], ["O", "2e", 0.3559, 0.25, 0.9186], ["O", "2e", 0.8665, 0.25, 0.9142], ["O", "4f", 0.0184, 0.1837, 0.6304], ["O", "4f", 0.0437, 0.1284, 0.1151], ["O", "4f", 0.1031, 0.5635, 0.5188], ["O", "4f", 0.3624, 0.6735, 0.703], ["O", "4f", 0.3696, 0.0732, 0.9412], ["O", "4f", 0.3741, 0.0342, 0.3131], ["O", "4f", 0.4194, 0.6295, 0.3516]], "relaxed_in": "r²SCAN", "starting_structure": "a calculated one from the Materials Project"}, "ground_state": {"method": "r²SCAN", "program": "our DFT code", "energy_above_hull_meV_per_atom": 0, "magnetic_order": "none"}, "notes_on_the_results": {"notes": ["Charges from +3 to −1 were calculated, in a supercell of 162 atoms whose images lie 10.0 Å apart. There, at one mean-value k-point, away from Γ, VASP relaxed 17 defect structures with PBEsol, and then, with r²SCAN, the best at each charge that the defect held. A relaxation stops, often at its first step in the second functional, once it is predicted to gain under 4 meV more in the first or 8 meV in the second, and that gain is counted. One that runs out of steps may have up to 50 meV left. The size correction (after Kumagai and Oba) uses a static permittivity of 8.8 to 10.8 by axis. Of two sites it is on the one that is lowest at a charge of −1, by 0.25 eV in PBEsol. Its other charges were started only there, and on another site its levels may differ.", "VASP then ran HSE06 on two of the defect's structures and on the perfect cell, with the atoms held. Those are the states that were stable in r²SCAN or might become so, and the hybrid hasn't tested any other charge. The valence-band top is the perfect cell's highest level, moved by r²SCAN's step from its k-point to the true top, and the gap of 6.6 eV is HSE06's by our DFT code.", "As the Fermi level rises through the gap, the defect's charge goes from 0 to −1. (0/−1) lies 0.98 eV above the valence-band top and 5.67 eV below the conduction-band bottom. No positive state was found to be stable in the gap (but no starting structure put a second hole into the first one's distortion).", "Counting from the valence-band top, the study from r²SCAN's energies, in the same gap, has (0/−1) at 1.75 eV. That study's energy at a charge of 0 isn't plain r²SCAN's, whose self-interaction tends to spread a carrier. The trapped hole's energy is taken from its orbital, as calculated in the same structure without that carrier.", "At a charge of −1, it has 6 O at 2.52 to 2.76 Å, where Y had 6 O at 2.20 to 2.39 Å, and lies 0.3 Å off the site. At a charge of 0, with one unpaired electron and 76% of the atoms' spin on one O, it has 6 O at 2.51 to 2.70 Å, where Y had 6 O at 2.20 to 2.39 Å, and lies 0.3 Å off the site, and 2 O atoms have moved 0.7 Å away from the defect's site.", "With self-interaction taken out, the study in r²SCAN traps a hole 1.75 eV from the valence-band top, at a charge of 0. Methods can differ by half an eV or more on such a carrier, even on one structure.", "HSE06 often makes so wide a gap too narrow, by a few tenths of an eV or, in the widest, by over 2 eV, so levels may lie further from one edge or both than is given, and one just inside the true gap may be missed."]}, "run_times": {"this_property": ["Our DFT code, r²SCAN single point (54 atoms, 12 k-points): 11 s on 16 vCPUs (AMD EPYC).", "Our DFT code, HSE06 single point with band energies (54 atoms, 10 k-points, bands at 2 k-points): 4.4 min on 32 vCPUs (AMD EPYC).", "Our DFT code, r²SCAN single point with band energies (54 atoms, 24 k-points, bands at 4 k-points): 20 s on 16 vCPUs (AMD EPYC).", "Our DFT code, r²SCAN DFPT Γ-point phonons, permittivity and Born charges with their ground state (54 atoms, 12 k-points, further k-points of its own for the field's response): 5.2 min on 16 vCPUs (AMD EPYC).", "pydefect, finite-size charge corrections, 27 runs: 2 to 5 s each on 4 vCPUs, summing to 1.7 min.", "Its runs, timed or not, include those on the perfect crystal, and the semilocal search for the defect's structures."]}}